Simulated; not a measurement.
{"material": "amorphous GeO₂ on Si₃Ge", "family": "amorphous insulators on silicon, germanium and other cubic channels", "design": {"channel": "Si3Ge", "host": "Ge", "guest": null, "share": 0.3, "nitrogen": 0}, "what": "one periodic stack of amorphous GeO₂ and Si₃Ge(001), with two interfaces", "formula": "Ge67O102Si64", "method": "A stack is periodic, with two abrupt interfaces on Si₃Ge(001), and has no native oxide, interlayer, hydrogen or fixed charge. The insulator has just enough extra anions to take the electrons of the faces' cut bonds. The channel is an unstrained, ordered cell of eight atoms, and not a random alloy. The insulator was melted and quenched between the faces by the learned potential PET-MAD, with every mass set to 25 u, under restraints that keep the channel whole, its back bonds free of anions, the anions apart and the film unpolarised. Then r²SCAN relaxed it for up to about eight steps at one k-point, with the channel's inner planes held, and lined up the two sides by the potentials at their atoms. The insulator's edges are medians over 6 cells of the glass alone, which PET-MAD quenched and r²SCAN relaxed. They are from PBE0 with 1/ε∞ of exact exchange, in one snapshot of PET-MAD's zero-point and 300 K vibrations. The channel's edges are HSE06's at r²SCAN's lattice, with the valence edge raised as spin–orbit coupling raises r²SCAN's. The code is our DFT code, but for the channel's lattice and spin–orbit shift and the glass's ε∞, which are VASP's.", "check_against_measurements": {"summary": "This method failed its check, against internal photoemission from one group on 12 channels and photoemission from seven groups on silicon. Between channels, a change in the insulator's conduction edge over the channel's valence edge was 0.68 eV off (root mean square), where 0.5 was allowed and predicting no change gives 0.70. A change of insulator was 0.69 eV off for electrons, against 0.64, and 0.87 for holes, against 0.92. Without silica, both were about twice as far off as predicting no change. Against internal photoemission, the conduction edges of insulators other than silica lay 0.5 eV too low on silicon, on average, and 0.5 eV too high on germanium. Barriers for holes were 0.7 eV too high on average, and Al₂O₃'s and HfO₂'s on silicon 0.9 to 2.3 eV too high. Nine of the alloy channels weren't compared, SiGe among them. The channel's gap, which the barrier for electrons subtracts, is unchecked, as are the density, the permittivity and the bonds.", "properties": {}}, "caveats": ["The potential feels no long-range field, and it sets where the ions near the interface end up, and so the interface's dipole. Melting eight pairs again in r²SCAN moved their mean barriers by up to 0.7 eV, and the standard errors leave that out.", "A stack has a gap if r²SCAN gives it over 0.3 eV at its one k-point. The others are averaged in, and the mean is unsound if they are the majority.", "By our own rule, a cell is partly crystallised if its cations' strongest Bragg peak is over half a perfect crystal's. Glassy ones have 0.15 to 0.4 of it, and some lie between.", "The hybrid's gaps of these glasses can miss those of real films by about 2 eV either way. Silica's is 9.9 eV against a measured 8.9 (Afanas'ev and Stesmans, 2000)."], "this_stack": {"electron_barrier_ev": 1.77, "hole_barrier_ev": 3.96, "r2scan_gap_at_one_k_point_ev": 1.099}, "mean_of_all_stacks": {"electron_barrier_ev": 1.039, "hole_barrier_ev": 4.691, "percent_with_a_gap": 50.0}, "partly_crystallised": false, "strongest_bragg_peak_of_the_cations": 0.172, "mean_atom_of_the_channel_faces": {"bonds_to_insulator_anions": 2.125, "bonds_to_insulator_cations": 0.0, "bonds_along_the_face": 0.0, "share_with_under_four_bonds": 0.0}, "largest_force_left_ev_angstrom": 0.363, "quench_ps": 15.0, "structure_from_learned_potential": {"lattice_angstrom": [[10.99, 0.0, 0.0], [0.0, 10.99, 0.0], [0.0, 0.0, 33.649]], "sites_fractional": [["Si", 0.9742, 0.9759, 0.4114], ["Si", 0.259, 0.2656, 0.4041], ["Si", 0.9907, 0.4847, 0.4182], ["Si", 0.2855, 0.7555, 0.4117], ["Si", 0.4802, 0.9691, 0.409], ["Si", 0.7861, 0.2749, 0.4302], ["Si", 0.4714, 0.4715, 0.4058], ["Si", 0.7749, 0.7644, 0.4105], ["Ge", 0.1114, 0.3751, 0.3684], ["Si", 0.3764, 0.119, 0.3693], ["Ge", 0.1254, 0.8641, 0.3736], ["Si", 0.382, 0.6255, 0.366], ["Ge", 0.6319, 0.3626, 0.3702], ["Si", 0.8698, 0.1322, 0.372], ["Ge", 0.6267, 0.8665, 0.369], ["Si", 0.8836, 0.6205, 0.3718], ["Si", 0.9936, 0.2458, 0.3273], ["Ge", 0.246, 0.9963, 0.3286], ["Si", 0.0008, 0.7461, 0.3287], ["Ge", 0.2465, 0.5, 0.3273], ["Si", 0.5002, 0.2453, 0.3275], ["Ge", 0.7498, 0.0036, 0.3285], ["Si", 0.5031, 0.749, 0.3257], ["Ge", 0.7515, 0.5005, 0.3289], ["Si", 0.1236, 0.1264, 0.2858], ["Si", 0.3764, 0.3736, 0.2858], ["Si", 0.1236, 0.6264, 0.2858], ["Si", 0.3764, 0.8736, 0.2858], ["Si", 0.6236, 0.1264, 0.2858], ["Si", 0.8764, 0.3736, 0.2858], ["Si", 0.6236, 0.6264, 0.2858], ["Si", 0.8764, 0.8736, 0.2858], ["Si", 0.9986, 0.0014, 0.2459], ["Si", 0.2514, 0.2486, 0.2459], ["Si", 0.9986, 0.5014, 0.2459], ["Si", 0.2514, 0.7486, 0.2459], ["Si", 0.4986, 0.0014, 0.2459], ["Si", 0.7514, 0.2486, 0.2459], ["Si", 0.4986, 0.5014, 0.2459], ["Si", 0.7514, 0.7486, 0.2459], ["Ge", 0.1236, 0.3736, 0.205], ["Si", 0.3764, 0.1264, 0.205], ["Ge", 0.1236, 0.8736, 0.205], ["Si", 0.3764, 0.6264, 0.205], ["Ge", 0.6236, 0.3736, 0.205], ["Si", 0.8764, 0.1264, 0.205], ["Ge", 0.6236, 0.8736, 0.205], ["Si", 0.8764, 0.6264, 0.205], ["Si", 0.9986, 0.2486, 0.1633], ["Ge", 0.2514, 0.0014, 0.1633], ["Si", 0.9986, 0.7486, 0.1633], ["Ge", 0.2514, 0.5014, 0.1633], ["Si", 0.4986, 0.2486, 0.1633], ["Ge", 0.7514, 0.0014, 0.1633], ["Si", 0.4986, 0.7486, 0.1633], ["Ge", 0.7514, 0.5014, 0.1633], ["Si", 0.1236, 0.1264, 0.1225], ["Si", 0.3764, 0.3736, 0.1225], ["Si", 0.1236, 0.6264, 0.1225], ["Si", 0.3764, 0.8736, 0.1225], ["Si", 0.6236, 0.1264, 0.1225], ["Si", 0.8764, 0.3736, 0.1225], ["Si", 0.6236, 0.6264, 0.1225], ["Si", 0.8764, 0.8736, 0.1225], ["Si", 0.9933, 0.0042, 0.0805], ["Si", 0.2589, 0.2452, 0.0836], ["Si", 0.0057, 0.496, 0.0823], ["Si", 0.2492, 0.7543, 0.0826], ["Si", 0.4972, 0.005, 0.0812], ["Si", 0.7477, 0.2524, 0.0839], ["Si", 0.4985, 0.502, 0.0836], ["Si", 0.7566, 0.7489, 0.0818], ["Ge", 0.1542, 0.3858, 0.0443], ["Si", 0.3831, 0.1373, 0.0384], ["Ge", 0.1151, 0.8673, 0.0402], ["Si", 0.3862, 0.6397, 0.045], ["Ge", 0.604, 0.3591, 0.0433], ["Si", 0.8769, 0.1478, 0.0413], ["Ge", 0.6331, 0.8868, 0.043], ["Si", 0.8826, 0.6194, 0.0415], ["Si", 0.0354, 0.2541, 0.0068], ["Ge", 0.2261, 0.0221, 0.0021], ["Si", 0.0393, 0.702, 0.0001], ["Ge", 0.2885, 0.517, 0.9963], ["Si", 0.4196, 0.2634, 0.9797], ["Ge", 0.7468, 0.0256, 0.9978], ["Si", 0.5366, 0.7332, 0.006], ["Ge", 0.7311, 0.4984, 0.0053], ["O", 0.355, 0.6035, 0.8608], ["O", 0.989, 0.8131, 0.694], ["O", 0.4191, 0.4004, 0.9957], ["Ge", 0.6829, 0.8412, 0.8432], ["Ge", 0.6805, 0.4561, 0.549], ["O", 0.5639, 0.3643, 0.5308], ["O", 0.3724, 0.0576, 0.5918], ["O", 0.013, 0.3249, 0.5941], ["O", 0.6229, 0.0894, 0.5257], ["Ge", 0.9366, 0.0991, 0.4887], ["O", 0.3904, 0.9799, 0.5111], ["O", 0.0607, 0.5481, 0.4544], ["O", 0.9773, 0.5669, 0.5789], ["O", 0.2686, 0.9979, 0.9502], ["O", 0.4461, 0.5932, 0.6031], ["O", 0.826, 0.4054, 0.5358], ["O", 0.8703, 0.1138, 0.8611], ["Ge", 0.2386, 0.1285, 0.922], ["Ge", 0.9165, 0.2017, 0.8205], ["O", 0.5768, 0.0448, 0.6486], ["Ge", 0.8843, 0.3513, 0.9373], ["Ge", 0.9897, 0.9548, 0.6716], ["O", 0.2186, 0.488, 0.5918], ["O", 0.5334, 0.0983, 0.8815], ["O", 0.0572, 0.265, 0.8313], ["O", 0.7442, 0.6191, 0.773], ["Ge", 0.1308, 0.8136, 0.5498], ["O", 0.3178, 0.5682, 0.9464], ["O", 0.2145, 0.4316, 0.5005], ["Ge", 0.0526, 0.4035, 0.8584], ["Ge", 0.7437, 0.6771, 0.6539], ["Ge", 0.5362, 0.1878, 0.7737], ["O", 0.8206, 0.3271, 0.8173], ["O", 0.6256, 0.8614, 0.8909], ["O", 0.7194, 0.7013, 0.4503], ["Ge", 0.6122, 0.7446, 0.9254], ["Ge", 0.4266, 0.022, 0.8465], ["O", 0.435, 0.3865, 0.8952], ["O", 0.8976, 0.1001, 0.7814], ["O", 0.4199, 0.2596, 0.4781], ["O", 0.1646, 0.9656, 0.542], ["O", 0.0794, 0.4129, 0.7597], ["O", 0.9968, 0.2169, 0.5176], ["Ge", 0.7622, 0.0127, 0.7771], ["Ge", 0.2993, 0.0532, 0.5461], ["Ge", 0.4181, 0.0432, 0.6417], ["O", 0.8262, 0.16, 0.4576], ["Ge", 0.5384, 0.3634, 0.48], ["O", 0.7656, 0.7276, 0.9394], ["O", 0.8667, 0.9166, 0.9894], ["O", 0.6634, 0.5022, 0.8453], ["O", 0.1671, 0.7007, 0.6528], ["Ge", 0.9401, 0.0901, 0.9061], ["O", 0.1443, 0.6052, 0.9987], ["O", 0.4854, 0.5433, 0.7851], ["Ge", 0.313, 0.6049, 0.5756], ["Ge", 0.8478, 0.738, 0.7843], ["O", 0.7104, 0.9383, 0.5869], ["O", 0.0904, 0.1358, 0.9058], ["O", 0.7683, 0.6939, 0.6021], ["Ge", 0.4011, 0.3002, 0.691], ["O", 0.2486, 0.1987, 0.5341], ["O", 0.0433, 0.5334, 0.8306], ["O", 0.5774, 0.7415, 0.8222], ["O", 0.4321, 0.0939, 0.7976], ["O", 0.0895, 0.2796, 0.6924], ["O", 0.1827, 0.3893, 0.8886], ["O", 0.8713, 0.1896, 0.9406], ["O", 0.6032, 0.8364, 0.5105], ["Ge", 0.8945, 0.6996, 0.5712], ["Ge", 0.221, 0.8387, 0.6368], ["O", 0.7683, 0.4392, 0.9576], ["O", 0.9244, 0.9332, 0.9083], ["O", 0.5121, 0.7973, 0.9629], ["O", 0.8695, 0.8739, 0.4227], ["O", 0.851, 0.0083, 0.6505], ["Ge", 0.6851, 0.3448, 0.8441], ["O", 0.2664, 0.6719, 0.4501], ["O", 0.8464, 0.7268, 0.5227], ["O", 0.1135, 0.9551, 0.6366], ["Ge", 0.9118, 0.2856, 0.5564], ["O", 0.1104, 0.5898, 0.72], ["O", 0.6651, 0.4501, 0.6], ["O", 0.6659, 0.3133, 0.4549], ["O", 0.018, 0.0643, 0.7065], ["O", 0.6907, 0.0447, 0.948], ["O", 0.3183, 0.3793, 0.8183], ["O", 0.4852, 0.3644, 0.6515], ["Ge", 0.7524, 0.0505, 0.5535], ["O", 0.3071, 0.1655, 0.8748], ["O", 0.6239, 0.6182, 0.9961], ["O", 0.2394, 0.6125, 0.7859], ["Ge", 0.0311, 0.6614, 0.6806], ["Ge", 0.5437, 0.9792, 0.4989], ["Ge", 0.0675, 0.4694, 0.6069], ["Ge", 0.6206, 0.161, 0.9177], ["O", 0.6597, 0.106, 0.7519], ["O", 0.2517, 0.7683, 0.5854], ["O", 0.3591, 0.8966, 0.654], ["O", 0.573, 0.2834, 0.814], ["O", 0.8875, 0.3842, 0.4322], ["O", 0.3783, 0.8679, 0.4227], ["O", 0.8081, 0.1813, 0.5769], ["O", 0.2941, 0.4124, 0.7025], ["Ge", 0.7054, 0.953, 0.6391], ["Ge", 0.3498, 0.5379, 0.8125], ["O", 0.6386, 0.5886, 0.5237], ["O", 0.1071, 0.1328, 0.9914], ["O", 0.8034, 0.871, 0.7577], ["O", 0.5579, 0.6037, 0.9118], ["O", 0.8731, 0.6173, 0.6758], ["O", 0.5446, 0.229, 0.9584], ["Ge", 0.9453, 0.212, 0.7028], ["O", 0.4864, 0.2783, 0.7343], ["O", 0.3566, 0.1567, 0.6719], ["O", 0.994, 0.696, 0.7745], ["O", 0.9996, 0.3577, 0.9741], ["O", 0.2004, 0.2276, 0.4473], ["Ge", 0.2665, 0.286, 0.4912], ["Ge", 0.7023, 0.7163, 0.5018], ["Ge", 0.5435, 0.4958, 0.6307], ["O", 0.6815, 0.9855, 0.8219], ["O", 0.9296, 0.4098, 0.8922], ["Ge", 0.412, 0.5433, 0.9055], ["O", 0.698, 0.2851, 0.8934], ["O", 0.6866, 0.8208, 0.6669], ["O", 0.006, 0.7415, 0.9552], ["O", 0.0612, 0.4955, 0.658], ["Ge", 0.1343, 0.4234, 0.7088], ["O", 0.8647, 0.9957, 0.5205], ["Ge", 0.881, 0.8338, 0.9453], ["Ge", 0.6207, 0.5966, 0.8052], ["O", 0.298, 0.2451, 0.9525], ["O", 0.8267, 0.7758, 0.8355], ["Ge", 0.0867, 0.5636, 0.7793], ["O", 0.5034, 0.4971, 0.4529], ["Ge", 0.1929, 0.5903, 0.4885], ["O", 0.3561, 0.3777, 0.409], ["O", 0.5523, 0.0158, 0.4484], ["O", 0.0001, 0.816, 0.5801], ["Ge", 0.3143, 0.3263, 0.8669], ["O", 0.0293, 0.0223, 0.4547], ["O", 0.6197, 0.584, 0.6659], ["O", 0.3223, 0.6223, 0.5251], ["O", 0.102, 0.7057, 0.5135]]}, "structure_after_r2scan": {"lattice_angstrom": [[10.99, 0.0, 0.0], [0.0, 10.99, 0.0], [0.0, 0.0, 33.649]], "sites_fractional": [["Si", 0.9694, 0.9795, 0.4091], ["Si", 0.2598, 0.2713, 0.4029], ["Si", 0.9909, 0.4892, 0.4165], ["Si", 0.2809, 0.7608, 0.4098], ["Si", 0.4776, 0.9706, 0.4086], ["Si", 0.8028, 0.2625, 0.4227], ["Si", 0.4568, 0.4897, 0.4034], ["Si", 0.7716, 0.7691, 0.4096], ["Ge", 0.1113, 0.378, 0.368], ["Si", 0.3755, 0.1216, 0.3703], ["Ge", 0.1216, 0.8679, 0.3734], ["Si", 0.3741, 0.6375, 0.363], ["Ge", 0.6034, 0.3873, 0.3644], ["Si", 0.8732, 0.1336, 0.3694], ["Ge", 0.6233, 0.8689, 0.3689], ["Si", 0.8843, 0.6266, 0.3728], ["Si", 0.9966, 0.2487, 0.3261], ["Ge", 0.2471, 0.9975, 0.3285], ["Si", 0.0008, 0.7469, 0.328], ["Ge", 0.2462, 0.5005, 0.3261], ["Si", 0.496, 0.2399, 0.3265], ["Ge", 0.7482, 0.0033, 0.3278], ["Si", 0.505, 0.7517, 0.3245], ["Ge", 0.7581, 0.5043, 0.329], ["Si", 0.1236, 0.1264, 0.2858], ["Si", 0.3764, 0.3736, 0.2858], ["Si", 0.1236, 0.6264, 0.2858], ["Si", 0.3764, 0.8736, 0.2858], ["Si", 0.6236, 0.1264, 0.2858], ["Si", 0.8764, 0.3736, 0.2858], ["Si", 0.6236, 0.6264, 0.2858], ["Si", 0.8764, 0.8736, 0.2858], ["Si", 0.9986, 0.0014, 0.2459], ["Si", 0.2514, 0.2486, 0.2459], ["Si", 0.9986, 0.5014, 0.2459], ["Si", 0.2514, 0.7486, 0.2459], ["Si", 0.4986, 0.0014, 0.2459], ["Si", 0.7514, 0.2486, 0.2459], ["Si", 0.4986, 0.5014, 0.2459], ["Si", 0.7514, 0.7486, 0.2459], ["Ge", 0.1236, 0.3736, 0.205], ["Si", 0.3764, 0.1264, 0.205], ["Ge", 0.1236, 0.8736, 0.205], ["Si", 0.3764, 0.6264, 0.205], ["Ge", 0.6236, 0.3736, 0.205], ["Si", 0.8764, 0.1264, 0.205], ["Ge", 0.6236, 0.8736, 0.205], ["Si", 0.8764, 0.6264, 0.205], ["Si", 0.9986, 0.2486, 0.1633], ["Ge", 0.2514, 0.0014, 0.1633], ["Si", 0.9986, 0.7486, 0.1633], ["Ge", 0.2514, 0.5014, 0.1633], ["Si", 0.4986, 0.2486, 0.1633], ["Ge", 0.7514, 0.0014, 0.1633], ["Si", 0.4986, 0.7486, 0.1633], ["Ge", 0.7514, 0.5014, 0.1633], ["Si", 0.1236, 0.1264, 0.1225], ["Si", 0.3764, 0.3736, 0.1225], ["Si", 0.1236, 0.6264, 0.1225], ["Si", 0.3764, 0.8736, 0.1225], ["Si", 0.6236, 0.1264, 0.1225], ["Si", 0.8764, 0.3736, 0.1225], ["Si", 0.6236, 0.6264, 0.1225], ["Si", 0.8764, 0.8736, 0.1225], ["Si", 0.9897, 0.0042, 0.0805], ["Si", 0.2592, 0.2432, 0.0838], ["Si", 0.0061, 0.4948, 0.0822], ["Si", 0.2462, 0.7553, 0.0823], ["Si", 0.4988, 0.9995, 0.0824], ["Si", 0.739, 0.2517, 0.0811], ["Si", 0.4922, 0.5089, 0.0848], ["Si", 0.7547, 0.7491, 0.0816], ["Ge", 0.1468, 0.3736, 0.0432], ["Si", 0.3731, 0.1175, 0.0408], ["Ge", 0.1052, 0.8625, 0.0401], ["Si", 0.3802, 0.6381, 0.0437], ["Ge", 0.5983, 0.3804, 0.0412], ["Si", 0.8677, 0.1407, 0.0396], ["Ge", 0.6267, 0.88, 0.042], ["Si", 0.8789, 0.6162, 0.042], ["Si", 0.0258, 0.2439, 0.0061], ["Ge", 0.2177, 0.0121, 0.0039], ["Si", 0.0275, 0.7003, 0.0004], ["Ge", 0.2678, 0.5149, 0.999], ["Si", 0.4257, 0.2348, 0.9846], ["Ge", 0.7407, 0.013, 0.9959], ["Si", 0.5303, 0.7286, 0.005], ["Ge", 0.7329, 0.5033, 0.0032], ["O", 0.3409, 0.5833, 0.8615], ["O", 0.974, 0.801, 0.6793], ["O", 0.4679, 0.3621, 0.0058], ["Ge", 0.6653, 0.8133, 0.8412], ["Ge", 0.6797, 0.4478, 0.5444], ["O", 0.6289, 0.3385, 0.5105], ["O", 0.3916, 0.0701, 0.5878], ["O", 0.0269, 0.3273, 0.5889], ["O", 0.626, 0.079, 0.5256], ["Ge", 0.9343, 0.1066, 0.4861], ["O", 0.3891, 0.9799, 0.509], ["O", 0.0568, 0.5512, 0.4541], ["O", 0.0259, 0.5716, 0.556], ["O", 0.2621, 0.9947, 0.9521], ["O", 0.4504, 0.6012, 0.6028], ["O", 0.8364, 0.422, 0.5435], ["O", 0.8567, 0.0956, 0.8632], ["Ge", 0.2245, 0.1313, 0.9281], ["Ge", 0.9001, 0.1777, 0.8212], ["O", 0.591, 0.0325, 0.6432], ["Ge", 0.872, 0.3374, 0.9379], ["Ge", 0.9981, 0.9505, 0.6659], ["O", 0.2383, 0.4791, 0.5898], ["O", 0.5248, 0.0761, 0.8774], ["O", 0.04, 0.2453, 0.8308], ["O", 0.7244, 0.5921, 0.7699], ["Ge", 0.135, 0.8183, 0.5485], ["O", 0.3159, 0.5368, 0.9488], ["O", 0.2227, 0.438, 0.4969], ["Ge", 0.0372, 0.3814, 0.8593], ["Ge", 0.7617, 0.6525, 0.6517], ["Ge", 0.5229, 0.1617, 0.7739], ["O", 0.7978, 0.2967, 0.815], ["O", 0.6021, 0.839, 0.8875], ["O", 0.7147, 0.7019, 0.4486], ["Ge", 0.5994, 0.7298, 0.925], ["Ge", 0.408, 0.9988, 0.8472], ["O", 0.4265, 0.3687, 0.8938], ["O", 0.8871, 0.0715, 0.7825], ["O", 0.4298, 0.2625, 0.4729], ["O", 0.1699, 0.9726, 0.5457], ["O", 0.0687, 0.39, 0.7641], ["O", 0.9967, 0.2255, 0.5138], ["Ge", 0.7505, 0.9866, 0.7764], ["Ge", 0.3053, 0.0584, 0.5449], ["Ge", 0.4321, 0.0344, 0.6369], ["O", 0.8117, 0.1743, 0.4609], ["Ge", 0.5574, 0.3525, 0.4657], ["O", 0.7567, 0.7184, 0.9337], ["O", 0.8567, 0.9005, 0.9884], ["O", 0.6472, 0.4779, 0.8435], ["O", 0.1914, 0.7043, 0.6651], ["Ge", 0.9314, 0.08, 0.9081], ["O", 0.1338, 0.604, 0.9967], ["O", 0.4646, 0.5194, 0.7838], ["Ge", 0.3203, 0.6053, 0.5734], ["Ge", 0.8283, 0.7101, 0.7812], ["O", 0.7306, 0.9229, 0.5824], ["O", 0.0776, 0.1399, 0.9089], ["O", 0.8034, 0.6396, 0.6], ["Ge", 0.3973, 0.2821, 0.6911], ["O", 0.2608, 0.205, 0.5312], ["O", 0.024, 0.5141, 0.8324], ["O", 0.5603, 0.7164, 0.8186], ["O", 0.4182, 0.0665, 0.7971], ["O", 0.031, 0.3001, 0.6859], ["O", 0.1683, 0.3747, 0.8892], ["O", 0.8547, 0.1766, 0.942], ["O", 0.595, 0.828, 0.5094], ["Ge", 0.9102, 0.6817, 0.5644], ["Ge", 0.2319, 0.8278, 0.6379], ["O", 0.7577, 0.4303, 0.9566], ["O", 0.9321, 0.9224, 0.9094], ["O", 0.4995, 0.7887, 0.9614], ["O", 0.8626, 0.8819, 0.4222], ["O", 0.8562, 0.0073, 0.6472], ["Ge", 0.666, 0.3195, 0.8437], ["O", 0.2713, 0.6619, 0.4451], ["O", 0.8428, 0.7199, 0.5193], ["O", 0.1282, 0.9481, 0.6338], ["Ge", 0.9161, 0.2872, 0.5546], ["O", 0.0968, 0.5572, 0.7155], ["O", 0.6148, 0.4091, 0.5893], ["O", 0.6545, 0.302, 0.4231], ["O", 0.0249, 0.0614, 0.701], ["O", 0.6891, 0.0152, 0.9439], ["O", 0.2988, 0.359, 0.819], ["O", 0.4639, 0.3698, 0.6532], ["Ge", 0.7607, 0.0443, 0.551], ["O", 0.2957, 0.1534, 0.8803], ["O", 0.6227, 0.6197, 0.9921], ["O", 0.2215, 0.5923, 0.7865], ["Ge", 0.033, 0.6481, 0.677], ["Ge", 0.5431, 0.9737, 0.4982], ["Ge", 0.08, 0.4763, 0.5944], ["Ge", 0.61, 0.1304, 0.9156], ["O", 0.6481, 0.0823, 0.7518], ["O", 0.2457, 0.7573, 0.5859], ["O", 0.3764, 0.8869, 0.6466], ["O", 0.5521, 0.2628, 0.8132], ["O", 0.8857, 0.3847, 0.4282], ["O", 0.3733, 0.872, 0.4224], ["O", 0.8133, 0.179, 0.5733], ["O", 0.2715, 0.3657, 0.7058], ["Ge", 0.7175, 0.9378, 0.6345], ["Ge", 0.3329, 0.5171, 0.8133], ["O", 0.6306, 0.5842, 0.5233], ["O", 0.1018, 0.1254, 0.9898], ["O", 0.7912, 0.8465, 0.7549], ["O", 0.5469, 0.5878, 0.9112], ["O", 0.8701, 0.6055, 0.6852], ["O", 0.5376, 0.1885, 0.9583], ["Ge", 0.9193, 0.1902, 0.7031], ["O", 0.4818, 0.2562, 0.7339], ["O", 0.3668, 0.1399, 0.669], ["O", 0.9766, 0.6693, 0.7714], ["O", 0.9921, 0.3465, 0.9726], ["O", 0.2046, 0.2318, 0.4463], ["Ge", 0.2774, 0.2934, 0.4886], ["Ge", 0.6964, 0.7104, 0.5003], ["Ge", 0.5355, 0.4853, 0.6274], ["O", 0.6696, 0.9584, 0.8205], ["O", 0.91, 0.3856, 0.8908], ["Ge", 0.4035, 0.5233, 0.9058], ["O", 0.6789, 0.2625, 0.893], ["O", 0.696, 0.798, 0.6568], ["O", 0.9925, 0.7266, 0.9547], ["O", 0.0347, 0.5356, 0.6386], ["Ge", 0.1185, 0.3964, 0.7142], ["O", 0.8713, 0.9954, 0.5167], ["Ge", 0.8715, 0.8221, 0.9436], ["Ge", 0.6027, 0.5697, 0.8032], ["O", 0.2992, 0.2455, 0.9584], ["O", 0.809, 0.7475, 0.8325], ["Ge", 0.0696, 0.5422, 0.7824], ["O", 0.5204, 0.4992, 0.4476], ["Ge", 0.1925, 0.5983, 0.4864], ["O", 0.3487, 0.3902, 0.4096], ["O", 0.5544, 0.013, 0.4478], ["O", 0.9994, 0.81, 0.5763], ["Ge", 0.3004, 0.3095, 0.8682], ["O", 0.0255, 0.0359, 0.4507], ["O", 0.6372, 0.5559, 0.6588], ["O", 0.3216, 0.6295, 0.5231], ["O", 0.1181, 0.7382, 0.5043]]}, "definitions": "The barrier for holes is the channel's valence edge less the insulator's, and that for electrons is the insulator's conduction edge less the channel's. By our own rule, the glass's valence edge passes over one filled level for every 20 anions, which in oxides usually puts it 0.2 to 0.7 eV under the highest, and with nitrogen can put it further. Its conduction edge passes over up to as many empty levels that are spread over fewer than ten atoms.", "run_times": ["r²SCAN and HSE06 on the channel's crystal in our DFT code (8 atoms): 120 s on 16 vCPUs (Intel Xeon).", "melt, quench and vibrations of the glass with PET-MAD, 6 runs (114 atoms): 2,234 to 2,953 s each on 4 vCPUs (AMD EPYC).", "r²SCAN relaxation of the glass in our DFT code, 6 runs (114 atoms): 148 to 634 s each on 16 vCPUs (AMD EPYC, Intel Xeon).", "levels of the glass in our DFT code, once with HSE06 and twice with dielectric-dependent PBE0, 6 runs (114 atoms): 408 to 4,064 s each on 16 vCPUs (AMD EPYC, Intel Xeon).", "melt and quench of the insulator on the channel with PET-MAD, 10 runs (233 atoms): 774 to 1,993 s each on 16 vCPUs (AMD EPYC, Intel Xeon).", "r²SCAN relaxation of the stack in our DFT code, 10 runs (233 atoms): 230 to 455 s each on 16 vCPUs (AMD EPYC, Intel Xeon)."]}